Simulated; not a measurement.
{"material": "amorphous Si₄O₅N₂", "defect": "Ti in place of Si", "method": "These results are calculated by density functional theory, in the hybrid HSE06 unless a key names another functional. The film is modelled by 6 periodic cells, with no surface, which were chosen from 32 for a low energy, a wide gap and few dangling bonds. First learned NEP potentials quenched them from the melt at about 4 K/ps and a chosen density, with springs against gas molecules, and the learned PET-MAD-S 1.6 annealed those. r²SCAN then aged each by keeping whichever of over 100 local disturbances lowered it, and r²SCAN+rVV10 relaxed it to zero stress. Plain r²SCAN then relaxed its atoms once more. Each site is a random Si atom of a cell. The film only relaxes about the defect, and isn't melted or annealed with it, so an impurity that was there during growth may be bonded otherwise. Our plane-wave PAW DFT code relaxed each charge at fixed volume and spin, first in r²SCAN (500 eV) from distorted starts and from the neighbouring charges' structures, and then in HSE06 (450 eV) from the best of those, at the k-point (¼, ¼, ¼), with Γ too for the band edges. Spin–orbit coupling and zero-point motion are left out. Charged cells have Kumagai and Oba's correction, and vertical levels that of Gake et al., both in our own code, with the film's dielectric constants from perturbation theory in r²SCAN, at Γ in one to three of its cells.", "known_error": "In our tests, mostly on vacancies, H and main-group guests in oxides and nitrides, a site's thermodynamic level in HSE06 moved by 0.05 eV in VASP at the same structures (root mean square), by 0.2 in a cell four times as large, and by 0.2 with 60% more starts, which moved a mean of six sites by 0.1. Most hardly moved, and a few by 1 eV or more. Those starts moved HSE06's vertical levels by 0.4 eV, and formation energies in both HSE06 and r²SCAN by 0.2, apart from two sites in Si₃N₄. Where we compared them, HSE06's gaps of such cells lay from about 1.5 eV under measured ones (SiO₂ and AlN) to about 1 over (Nb₂O₅), so whether a level near an edge is in a real film's gap isn't settled.", "check_against_measurements": "We found no measured level of an identified defect in an amorphous nitride. In HSE06, eleven vertical levels in amorphous oxides were 0.9 eV from measured absorption, photoemission and detrapping energies (root mean square), which misses our bar of 0.6, though an absorption also has the attraction that these leave out. The error in a change was 1.2 eV, against 2.1 for predicting none. HSE06's thermodynamic levels in two silicate glasses failed against redox potentials in melts: under 80% of pairs were in order, and changes were worse than predicting none. A melt compensates each charge and these cells don't, and the errors follow the defect's charge, by about 1 eV for each unit.", "warnings": ["Some of these results are doubtful; see the notes after them."], "definitions": "A level is the Fermi level at which two relaxed charges are equal in energy, whatever barrier lies between them. A vertical level keeps the atoms of its first charge, and has no attraction between electron and hole. Each method's edges are its own highest filled and lowest empty levels of the same cell with nothing added. They can be tail states, and they and the film's own traps can lie on the miscoordinated atoms that a fast quench leaves. U is the level at which a charge gains an electron less that at which it loses one. It is given only at sites where every carrier is on or beside the defect, and the spin on the Ti changes in both steps with no bond between anions made or broken, so its mean needn't be the difference of the mean levels. A carrier counts as spread if under about half of it lies in a sphere of 15 atoms' volume. So small a cell can't hold a shallow, hydrogen-like state. A state with no unpaired electron is spin-restricted. Each method has its own state of each charge, which is the lowest that it found, except that one with a spread carrier has to be 0.7 eV lower to count, and one with a carrier trapped elsewhere 0.5 eV. Charges that weren't tried can be lower, as the film itself can trap further carriers. A bond is any contact within 0.45 Å of the covalent radii's sum that no third atom bridges at over 80°. Formation energies have the Fermi level at the method's own valence edge, and exchange atoms with ω-Ti and Si. They leave out what the glass itself gained, where undoing the defect shows a gain. If the Ti held all the change, its formal valence would be the charge plus 4. An atom's spin or share is that in its Voronoi cell.", "charges_tried": ["+1", "0", "−1", "−2"], "site": "4 of 6", "place_angstrom": [1.36, 3.61, 8.29], "bonds_of_the_Si_that_was_there_in_r2scan": "O at 1.61, O at 1.61, O at 1.63, O at 1.66 Å", "the_host_cells_atoms_by_number_of_bonds_in_r2scan": {"N": {"3": 20}, "O": {"2": 50}, "Si": {"4": 40}}, "structure_before_relaxing_made_from_the_r2scan_host": {"lattice_angstrom": [[11.634, 0.081, 0.13], [0.072, 10.887, 0.218], [0.131, 0.229, 11.407]], "positions_angstrom": {"N1": [5.5, 7.4, 11.11], "N2": [5.78, 10.94, 4.86], "N3": [0.69, 7.97, 0.64], "N4": [2.12, 9.98, 9.23], "N5": [9.8, 7.62, 12.07], "N6": [10.91, 5.09, 2.33], "N7": [3.94, 0.5, 9.6], "N8": [4.57, 8.75, 9.26], "N9": [9.28, 4.69, 0.34], "N10": [4.95, 4.87, 10.03], "N11": [6.13, 4.45, 7.3], "N12": [11.59, 7.49, 3.46], "N13": [0.51, 0.34, 4.69], "N14": [11.84, 6.14, 11.01], "N15": [1.89, 5.86, 1.93], "N16": [-0.2, 3.01, 0.3], "N17": [7.74, 4.02, 9.64], "N18": [2.92, 6.78, 10.64], "N19": [6.68, 0.52, 10.71], "N20": [10.61, 3.16, 5.19], "O21": [3.92, 6.02, 3.93], "O22": [7.98, 4.08, 4.97], "O23": [8.92, 4.46, 7.3], "O24": [6.73, 4.95, 0.52], "O25": [9.63, 2.28, 8.35], "O26": [8.79, 9.92, 0.2], "O27": [10.57, 6.12, 5.68], "O28": [1.85, 9.17, 4.85], "O29": [2.54, 2.8, 7.56], "O30": [9.46, 2.97, 2.76], "O31": [3.2, 11.35, 3.69], "O32": [6.92, 0.56, 2.13], "O33": [2.06, 4.56, 9.42], "O34": [8.93, 7.74, 4.4], "O35": [6.54, 7.03, 8.44], "O36": [5.43, 2.13, 3.46], "O37": [8.08, 1.61, 4.38], "O38": [3.67, 5.8, 7.96], "O39": [4.35, 5.2, 1.32], "O40": [0.36, 2.37, 2.86], "O41": [11.3, 8.68, 9.73], "O42": [5.16, 6.63, 6.15], "O43": [5.59, 2.44, 9.02], "O44": [0.9, 9.08, 7.18], "O45": [1.57, 0.88, 11.17], "O46": [10.46, 4.46, 9.43], "O47": [3.73, 4.32, 5.83], "O48": [0.88, 5.04, 4.41], "O49": [5.04, 1.81, 0.3], "O50": [1.63, 2.74, 5.1], "O51": [3.3, 9.46, 11.58], "O52": [7.85, 8.63, 2.26], "O53": [4.09, 7.69, 2.33], "O54": [0.49, 4.34, 7.08], "O55": [3.92, 1.74, 5.64], "O56": [10.64, 1.11, 10.55], "O57": [4.25, 10.2, 7.05], "O58": [8.82, 10.91, 9.17], "O59": [4.41, 8.71, 4.84], "O60": [7.68, 6.39, 6.2], "O61": [1.29, 9.88, 2.48], "O62": [11.31, 11.01, 8.44], "O63": [7.36, 8.97, 9.81], "O64": [6.49, 8.84, 6.5], "O65": [10.79, 8.93, 5.56], "O66": [0.68, 2.49, 9.22], "O67": [7.64, 2.49, 0.63], "O68": [10.43, 9.51, 2.14], "O69": [8.31, 6.04, 2.57], "O70": [6.32, 7.25, 3.83], "Si71": [7.95, 4.17, 11.35], "Si72": [6.58, 1.28, 0.72], "Si73": [6.5, 7.27, 6.83], "Si74": [11.42, 4.7, 5.72], "Si75": [4.72, 7.48, 3.86], "Si76": [5.26, 1.36, 10.18], "Si77": [3.51, 6.12, 2.35], "Si78": [9.15, 8.89, 1.35], "Si79": [1.83, 10.48, 3.87], "Si80": [2.94, 2.93, 6.01], "Si81": [4.4, 1.12, 4.25], "Si82": [6.09, 8.05, 9.62], "Si83": [3.78, 10.1, 8.61], "Si84": [0.57, 9.61, 8.66], "Si85": [5.26, 9.67, 5.84], "Si86": [7.92, 10.36, 10.37], "Si87": [3.96, 8.17, 10.79], "Si88": [9.54, 5.86, 1.53], "Si89": [7.63, 4.78, 6.4], "Si90": [11.87, 8.76, 2.27], "Si91": [5.44, 5.73, 11.47], "Si92": [0.53, 9.64, 5.71], "Si93": [7.81, 7.39, 3.3], "Si94": [6.11, 3.98, 9.0], "Si95": [10.92, 4.71, 10.96], "Si96": [0.54, 5.82, 3.02], "Si97": [-0.7, 3.27, 1.98], "Si98": [10.08, 0.9, 9.03], "Si99": [10.47, 7.53, 4.8], "Si100": [3.39, 5.48, 9.53], "Si101": [2.67, 10.72, 10.69], "Si102": [0.36, 1.9, 10.71], "Si103": [11.21, 7.77, 11.09], "Si104": [0.3, 2.05, 4.48], "Si105": [6.72, 1.08, 3.67], "Si106": [9.04, 2.97, 4.35], "Si107": [9.17, 3.78, 8.72], "Si108": [1.47, 6.44, 0.34], "Si109": [4.63, 5.24, 6.79], "Ti110": [1.36, 3.61, 8.29]}}, "gap_in_hse06_ev": 5.61, "gap_in_r2scan_ev": 4.63, "levels": [{"charges": "+1/0", "above_valence_edge_in_hse06_ev": 0.0, "below_conduction_edge_in_hse06_ev": 5.61, "above_valence_edge_in_r2scan_ev": -0.4, "notes_on_hse06": ["Here it lies below the valence edge, so charge +1 is at best metastable.", "Here a carrier lies mainly on the film's atoms beyond the defect's first neighbours at charge +1, in a trap that the film has anyway or that the defect made."]}, {"charges": "0/−1", "above_valence_edge_in_hse06_ev": 4.11, "below_conduction_edge_in_hse06_ev": 1.5, "above_valence_edge_in_r2scan_ev": 3.72}, {"charges": "−1/−2", "above_valence_edge_in_hse06_ev": 6.11, "below_conduction_edge_in_hse06_ev": -0.5, "above_valence_edge_in_r2scan_ev": 5.09, "notes_on_hse06": ["Here it lies above the conduction edge, so charge −2 is at best metastable."]}], "vertical_levels": [{"from_charge": "0", "to_charge": "−1", "above_valence_edge_in_hse06_ev": 5.36, "below_conduction_edge_in_hse06_ev": 0.25}, {"from_charge": "−1", "to_charge": "0", "above_valence_edge_in_hse06_ev": 2.85, "below_conduction_edge_in_hse06_ev": 2.75}, {"from_charge": "−2", "to_charge": "−1", "above_valence_edge_in_hse06_ev": 4.48, "below_conduction_edge_in_hse06_ev": 1.13}], "u_by_charge_in_hse06_ev": {"−1": 2.0}, "states_in_hse06": [{"charge": "+1", "unpaired_electrons": 1, "carriers": "some trapped elsewhere in the film", "formation_energy_in_r2scan_ev": -0.56, "correction_included_in_hse06_ev": 0.41, "bonds_of_the_added_Ti": "O at 1.78, O at 1.78, O at 1.82, O at 1.85, O at 2.53 Å", "atoms_with_most_spin": [{"atom": "N7", "spin": 0.56, "from_the_added_atom_angstrom": 4.5, "bonds": "Si at 1.74, Si at 1.81, Si at 1.81 Å"}, {"atom": "N8", "spin": 0.27, "from_the_added_atom_angstrom": 6.2, "bonds": "Si at 1.70, Si at 1.74, Si at 1.76 Å"}], "unpaired_electrons_tried_in_either_method": [1], "starts": {"HSE06": 3, "r²SCAN": 8}, "largest_force_ev_per_angstrom": 0.027, "relaxed_positions_of_atoms_that_moved_over_0.15_angstrom": {"N8": [4.62, 8.86, 9.38], "O27": [10.47, 6.12, 5.5], "O33": [2.21, 4.49, 9.71], "O46": [10.6, 4.4, 9.43], "O54": [0.41, 4.5, 6.93], "O66": [0.74, 2.29, 9.34], "Ti110": [1.24, 3.7, 8.38]}}, {"charge": "0", "unpaired_electrons": 0, "lowest_of_the_charges_tried_at_fermi_levels": "below 4.11 eV", "formation_energy_in_r2scan_ev": -0.96, "bonds_of_the_added_Ti": "O at 1.77, O at 1.77, O at 1.82, O at 1.86, O at 2.54 Å", "unpaired_electrons_tried_in_either_method": [0], "starts": {"HSE06": 1, "r²SCAN": 7}, "largest_force_ev_per_angstrom": 0.019, "relaxed_positions_of_atoms_that_moved_over_0.15_angstrom": {"O27": [10.47, 6.13, 5.5], "O33": [2.22, 4.46, 9.72], "O38": [3.65, 5.66, 8.02], "O45": [1.53, 0.77, 11.27], "O46": [10.61, 4.4, 9.43], "O54": [0.41, 4.5, 6.93], "O66": [0.73, 2.29, 9.33], "Si102": [0.34, 1.8, 10.82], "Ti110": [1.25, 3.7, 8.38]}}, {"charge": "−1", "unpaired_electrons": 1, "carriers": "on or beside the defect", "lowest_of_the_charges_tried_at_fermi_levels": "above 4.11 eV", "formation_energy_in_r2scan_ev": 2.75, "correction_included_in_hse06_ev": 0.28, "bonds_of_the_added_Ti": "O at 1.85, O at 1.91, O at 1.91, O at 1.98, O at 2.42 Å", "atoms_with_most_spin": [{"atom": "Ti110", "spin": 0.88}], "unpaired_electrons_tried_in_either_method": [1], "starts": {"HSE06": 2, "r²SCAN": 12}, "largest_force_ev_per_angstrom": 0.03, "relaxed_positions_of_atoms_that_moved_over_0.15_angstrom": {"N10": [5.12, 4.9, 10.08], "O24": [6.87, 5.07, 0.52], "O25": [9.78, 2.33, 8.33], "O26": [8.78, 9.83, 0.08], "O27": [10.42, 6.13, 5.42], "O33": [2.25, 4.39, 9.92], "O34": [8.89, 7.91, 4.33], "O38": [3.64, 5.61, 8.07], "O45": [1.54, 0.73, 11.31], "O46": [10.61, 4.41, 9.44], "O54": [0.37, 4.63, 6.9], "O58": [8.77, 11.1, 9.16], "O63": [7.32, 9.11, 9.62], "O66": [0.73, 2.2, 9.34], "Si74": [11.36, 4.78, 5.59], "Si100": [3.48, 5.35, 9.67], "Si102": [0.35, 1.77, 10.81], "Ti110": [1.14, 3.74, 8.41]}}, {"charge": "−2", "unpaired_electrons": 2, "carriers": "on or beside the defect", "formation_energy_in_r2scan_ev": 7.85, "correction_included_in_hse06_ev": 1.19, "bonds_of_the_added_Ti": "O at 1.96, O at 2.01, O at 2.01, O at 2.04, O at 2.36 Å", "atoms_with_most_spin": [{"atom": "Ti110", "spin": 1.36}, {"atom": "Si95", "spin": 0.24, "from_the_added_atom_angstrom": 2.7, "bonds": "O at 1.67, N at 1.74, N at 1.79, N at 1.80 Å"}], "other_minima": [{"uncorrected_energy_over_this_in_hse06_ev": 0.02, "unpaired_electrons": 0}, {"uncorrected_energy_over_this_in_hse06_ev": 0.12, "unpaired_electrons": 0}], "unpaired_electrons_tried_in_either_method": [0, 2], "starts": {"HSE06": 3, "r²SCAN": 20}, "largest_force_ev_per_angstrom": 0.015, "relaxed_positions_of_atoms_that_moved_over_0.15_angstrom": {"N1": [5.64, 7.55, 11.08], "N9": [9.44, 4.59, 0.31], "N10": [5.17, 4.95, 10.11], "N16": [-0.18, 2.88, 0.4], "N18": [3.06, 6.78, 10.73], "O24": [6.98, 5.2, 0.49], "O26": [8.69, 9.76, 0.1], "O27": [10.42, 6.11, 5.44], "O29": [2.5, 2.79, 7.73], "O33": [2.37, 4.28, 10.06], "O34": [8.91, 7.88, 4.34], "O38": [3.6, 5.62, 8.16], "O39": [4.55, 5.3, 1.33], "O42": [5.03, 6.64, 6.32], "O45": [1.66, 0.8, 11.28], "O46": [10.48, 4.62, 9.35], "O54": [0.33, 4.58, 6.94], "O56": [10.63, 0.85, 10.82], "O58": [8.99, 11.11, 9.23], "O63": [7.26, 9.29, 9.51], "O66": [0.35, 2.07, 9.32], "O67": [7.5, 2.65, 0.71], "O69": [8.46, 6.02, 2.59], "Si80": [2.82, 2.93, 6.22], "Si82": [6.13, 8.17, 9.54], "Si86": [7.97, 10.51, 10.27], "Si91": [5.64, 5.88, 11.47], "Si95": [11.15, 4.59, 10.89], "Si98": [10.36, 1.05, 9.17], "Si100": [3.5, 5.33, 9.76], "Si102": [0.33, 1.71, 10.89], "Si109": [4.54, 5.19, 6.91], "Ti110": [1.02, 3.83, 8.61]}}], "notes_on_the_results": {"warnings": ["HSE06 often shares a hole between two O in silica, as at five of our six sites of Al there, where spin resonance finds it on one."]}}